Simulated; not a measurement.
{"formula": "NaBr7", "space_group": "P-1", "property": "band gap", "method": {"name": "HSE06, without phonons or spin–orbit coupling, but for the values that name the coupling", "program": "dft", "known_error": "In our tests on 150 semiconductors to which it gave 1 to 4 eV, HSE06 missed the measured gap by 0.3 eV on average, and was up to about 1 eV too narrow in ionic ones."}, "notes": ["Coordinates of k are in the reciprocal axes of the conventional cell."], "caution": "The crystal's structure or ground state is in some doubt; see the notes after the results.", "values": {"band_gap_eV": 2.45, "gap_type": "indirect", "valence_top_at": "zone-boundary point k = (0, 0.5, 0)", "conduction_bottom_at": "zone-boundary point k = (0.5, 0, −0.5)", "least_direct_gap_eV": 2.77, "least_direct_gap_at": "zone-boundary point k = (0.5, 0, −0.5)", "band_gap_with_spin_orbit_eV": 2.43}, "structure": {"cell": {"a": 8.923, "b": 8.171, "c": 8.467, "alpha": 98.64, "beta": 116.14, "gamma": 105.75}, "sites": [["Na", "2i", 0.2465, 0.4657, 0.2945], ["Br", "2i", 0.0333, 0.7849, 0.582], ["Br", "2i", -0.0333, 0.3058, 0.748], ["Br", "2i", 0.042, 0.8806, 0.8721], ["Br", "2i", 0.2799, 0.5654, -0.0476], ["Br", "2i", 0.4924, 0.2812, 0.3012], ["Br", "2i", 0.5745, 0.8313, 0.1517], ["Br", "2i", 0.4368, 0.2002, 0.5479]], "relaxed_in": "r²SCAN+rVV10", "starting_structure": "a calculated one from the Open Quantum Materials Database"}, "ground_state": {"method": "r²SCAN+rVV10", "program": "dft", "energy_above_hull_meV_per_atom": 32, "band_gap_eV": 1.61, "magnetic_order": "none"}, "notes_on_the_results": {"notes": ["The gap with spin–orbit coupling is HSE06's, less the 0.02 eV that the coupling takes from the gap in r²SCAN on this structure.", "The remaining notes are on the crystal's structure and ground state.", "The crystal's relaxation moved far from the starting structure.", "Started from a learned potential's guess instead, DFT relaxes the crystal into another form, with space group P-1 and 31.72 Å³ per atom, which is 4 meV per atom lower."]}, "run_times": {"this_property": ["HSE06 single point with band energies (16 atoms, 3×3×3 k-mesh, bands at 8 k-points): 23 s on 32 vCPUs (AMD EPYC).", "r²SCAN single point (16 atoms, 3×3×3 k-mesh): 18 s on 4 vCPUs (Intel Xeon).", "r²SCAN single point (16 atoms, 96 k-points): 17 s on 16 vCPUs (Intel Xeon).", "r²SCAN single point with band energies, 2 runs (16 atoms, 3×3×3 k-mesh): 9 s (bands at 29 k-points) and 10 s (bands at 93 k-points) on 16 vCPUs.", "r²SCAN+SOC single point with band energies (16 atoms, 3×3×3 k-mesh, with a search for the band edges over many further k-points): 51 s on 16 vCPUs (Intel Xeon).", "Together these used 37 vCPU-minutes.", "Of these, the runs added for a study of the band edges with spin–orbit coupling (methods run: r²SCAN, r²SCAN+SOC) used 24 vCPU-minutes.", "A calculation may also rest on runs that weren't added for it."]}}